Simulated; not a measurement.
{"formula": "Ga2Te3", "space_group": "I4_1md", "property": "piezoelectric response", "method": {"name": "r²SCAN+rVV10, from the Berry phases and stresses of strained cells, the Born charges and the vibrations at Γ, at 0 K, with the response to a field in r²SCAN", "program": "dft", "known_error": "In our tests of r²SCAN on three crystals like wurtzite, d₃₃ was 2 to 20% from the measured one, and a soft crystal's coefficients, or those whose electrons' and atoms' parts largely cancel, can be much further off."}, "notes": ["The coefficients are the independent ones of one domain, in Voigt's notation, with x along a and y in the plane of a and b. e is for a held strain, and d for a free crystal. Both change sign in the inverted crystal.", "The values leave out spin–orbit coupling.", "The remaining notes are on the crystal's structure and ground state.", "The gap in r²SCAN+rVV10 is typically 20 to 30% too narrow, by our tests.", "With spin–orbit coupling a gap in r²SCAN+rVV10 is usually too narrow, so it needn't be nearer the real one than the gap without."], "caution": "Some of these results are doubtful; see the notes after them.", "values": {"largest_longitudinal_e_C_per_m2": 0.09, "largest_longitudinal_d_pC_per_N": 2.2, "largest_shear_d_pC_per_N": 4.9, "size_of_hydrostatic_d_pC_per_N": 1.9, "largest_longitudinal_g_mV_m_per_N": 26.6, "largest_thickness_coupling_k2_percent": 0.3, "largest_shear_thickness_coupling_k2_percent": 0.4, "largest_clamped_film_e31f_C_per_m2": 0.09, "largest_harvesting_figure_GPa": 0.1, "e_C_per_m2": {"e15": -0.08, "e31": -0.09, "e33": 0.01}, "d_pC_per_N": {"d15": -4.9, "d31": -1.3, "d33": 0.8}, "elastic_constants_GPa": {"C11": 56.1, "C12": 12.3, "C13": 7.9, "C33": 33.6, "C44": 16.0, "C66": 4.6}}, "structure": {"cell": {"a": 7.691, "c": 11.708}, "sites": [["Ga", "8b", 0, 0.2319, 0], ["Te", "4a", 0, 0, 0.6173], ["Te", "8b", 0, 0.2449, 0.2236]], "relaxed_in": "r²SCAN+rVV10", "starting_structure": "a calculated one from the Alexandria database"}, "ground_state": {"method": "r²SCAN+rVV10", "program": "dft", "energy_above_hull_meV_per_atom": 32, "magnetic_order": "none"}, "notes_on_the_results": {"notes": ["The longitudinal e is largest in size along any direction 55° from c, at −0.09 C/m². Of that, +0.07 comes from the electrons with the atoms held, and −0.16 from the atoms' shifts, to which the vibration at 174 cm⁻¹ (63% Ga and 37% Te, by kinetic energy) gives −0.13.", "A plate's most nearly longitudinal thickness vibration has a coupling k² of up to 0.3%, with the plate's normal along (x, y, z) = (0.57, 0.57, 0.59). Along it, the static permittivity with the cell held is 9.4, and the stiffness against stretching is 39 GPa. A shear thickness vibration's k² is up to 0.4%, with the normal along any direction normal to c. Its motion is along (x, y, z) = (0.00, 0.00, 1.00) if the normal lies along x, with an e of 0.08 C/m² in size and a stiffness at zero field of 16.0 GPa. The static permittivity along that normal is 10.0.", "In a film that its substrate holds in the plane, the transverse coefficient e₃₁,f, which is the charge on its faces for a stretch in the plane, is up to 0.09 C/m² in size, with the film's normal along c. With that normal, e₃₁,f is −0.09 C/m² for any stretch in the plane. Of the −0.09, +0.27 comes from the electrons with the atoms held, and −0.36 from the atoms' shifts, to which the vibration at 188 cm⁻¹ (60% Ga and 40% Te, by kinetic energy) gives −0.44. The harvesting figure e₃₁,f²/ε is up to 0.10 GPa, with the normal along c, where the film's relative permittivity is 8.5.", "In size, the largest longitudinal d is 2.2 pC/N, along any direction 57° from c. The largest voltage coefficient g of a plate with electrodes on its faces, which is d over the free crystal's permittivity, both along its normal, is 26.6 mV m/N, along any direction 56° from c. The largest shear coefficient of any cut is 4.9 pC/N in size, with the field along any direction normal to c, and the shear in a plane that contains the field. The hydrostatic coefficient, which is the polarisation that an equal pressure on all sides gives, is 1.9 pC/N in size. For a field along the polar axis, in whichever sense gives the larger result, the least of the three principal strain coefficients is −0.8 pC/N. That is no further from zero than its error of 0.8 pC/N, so its sign isn't settled.", "No total e here reaches 0.1 C/m², and two programs' values can differ by 0.02 C/m², so e and the figures that follow from it are rough.", "The remaining notes are on the crystal's structure and ground state.", "The crystal lies 32 meV per atom above another structure of this formula, one from the Materials Project in space group Cc."]}, "run_times": {"this_property": ["r²SCAN+rVV10 finite-difference Γ-point phonons with their ground state (10 atoms, 75 k-points): 55 s on 16 vCPUs (AMD EPYC).", "r²SCAN DFPT permittivity and Born charges with their ground state (10 atoms, 75 k-points, 6×6×6 k-mesh for the density and further k-points of its own for the field's response): 45 s on 16 vCPUs (AMD EPYC).", "r²SCAN+rVV10 single point with Berry-phase polarisation, 3 runs (10 atoms, 5×5×5 k-mesh): 23 to 31 s each on 4 vCPUs (AMD EPYC), summing to 82 s.", "r²SCAN+rVV10 single point with Berry-phase polarisation, 2 runs (10 atoms, 5×5×5 k-mesh): 13 to 14 s each on 16 vCPUs (AMD EPYC).", "Together these used 39 vCPU-minutes."]}}